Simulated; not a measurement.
{"title": "A matched pair for the selective deposition of TaN: Ta(NMe₂)₅, with no inhibitor, on Cu(111) and on HfO₂", "precursor": "Ta(NMe₂)₅ [pentakis(dimethylamido)tantalum]", "series": ["Selective deposition: each precursor, with no inhibitor, on two surfaces. The first is bare Cu(111), and the second is amorphous HfO₂ with 6.7 OH per nm²", "Selective deposition: Ta(NMe₂)₅ [pentakis(dimethylamido)tantalum], with no inhibitor, on two surfaces. The first is bare Cu(111), and the second is each member in turn"], "method": "Plane-wave PAW DFT, on periodic slabs. Learned potentials quenched any glass and proposed the poses and paths, and r²SCAN+rVV10 refined the lowest, so it gives the structures, bond lengths and charges. The other functionals' energies are single points on those structures, with hybrids only where the slab has a gap. A lower pose or path may exist, and only a few sorts of first reaction were searched.", "known_errors": "Such calculations failed our test of whether they predict a measured selectivity. A kinetic rule, which we fixed beforehand, turned their energies into a call of growth on one surface, on the other, or with no selectivity. It was right for 22 of 50 published cases (44%), where always saying “no selectivity” is right for 25. Of the 25 selective cases it got 6 and had 3 backwards, and it called 9 of the other 25 selective. Where all the functionals agreed it was right for 19 of 38. On 24 further cases it got 11, as does that same guess. This tests the slabs, the energies and that rule together, and says nothing of any one energy's accuracy. The simpler comparisons of rates that are given here weren't tested themselves, and neither they nor the methods' agreement should be read as a forecast of whether or where a film grows. Each surface is one small, ideal patch, which is taken to stay as it is. A rate is that of the most reactive site that was found, however scarce, so a face with few such sites can seem as reactive as one with many. Steps, grain boundaries, dirt, later reactions, the precursor's decomposition in the gas and the growth of nuclei are left out, so a ratio of first steps' rates isn't a film's selectivity. This method's transition states missed our check against measurements: r²SCAN+rVV10 put 18 of 19, mostly of small molecules on silicon and metals, lower against the gas than experiments do, and was off by 0.38 eV on average (76% of their mean size, or 3.7 decades in a rate at 250 °C), and rev-vdW-DF2 by 0.30 eV (59%). A second check judged r²SCAN+rVV10's mean errors by pass marks that we fixed beforehand. Its measurements are mostly of small molecules, and its desorptions mostly of weakly bound ones, near 200 K. The 55 free-energy barriers to desorption from metals were 22% off, mostly too high, which passes, but is no better than guessing one value for all (rev-vdW-DF2 was 30% off, mostly too low, and misses). Without Au and Ag r²SCAN+rVV10's error is 32%, which would miss. The 31 on bare oxides and graphite were 18% off, which passes (rev-vdW-DF2 was 29% off, and misses). The 20 prefactors of desorption were 1.5 decades off, mostly too high, which only just passes, but is no better than guessing one value for all. The 16 free-energy barriers to a first reaction on metals were 26% off, mostly too low, which misses (rev-vdW-DF2 was 26% off, mostly too low, and misses). The 14 free-energy barriers to a layer's decomposition on metals were 51% off, mostly too high, which misses, and is no better than guessing one value for all (rev-vdW-DF2 was 50% off, and misses). The worst was four times too high, in a perfect layer that left its fragments no free site, and 3 more layers gave no value. The 10 chances that a precursor reacts at a collision were 4.2 decades off, too high in 8, which misses, and is no better than guessing one value for all (rev-vdW-DF2 was 4.0 decades off, too high in 8, and misses). About half of those references are our estimates from the dose that saturates a face, whereas the calculation is for its best site. The 12 chances that H₂ or CH₄ reacts at a collision with a metal were 1.6 decades off, too high in 12, which passes (rev-vdW-DF2 was 1.0 decades off, too high in 10, and passes). The 43 full layers' densities were 27% off, which misses. On metals the outcome was right for 42 of 43 molecules that react on heating, and 18 of 27 that leave whole, which misses. Another 5 of its slowest cases hadn't ended. No rate was checked for a precursor of Mo, Ru or Hf, on a native oxide, or for any precursor on a layer.", "definitions": "Energies are electronic ones, in eV, with no zero-point term. A binding energy, a top and a reaction energy count from the surface and the molecule apart, and are negative where they lie lower. A reaction's top is its highest saddle, or what stands in for one, and its products may lie higher still. Its barrier is that top above the whole molecule's bound state, as it's given. No barrier was searched between that state and the gas or a path's start, so the desorption barrier is taken as the binding's size. A reaction's values are those of the site where its path was followed, and its product may lie lower at another. A table of the fastest reaction's rates takes each method's own fastest at each temperature. A star marks what is bound to the surface, and ·H a molecule or ligand that has taken up a hydrogen.", "rates": {"about": "Rates are by transition-state theory, from each named method's energies on r²SCAN+rVV10's structures, with a value for each temperature. The spread is the range of the methods' logarithms. rev-vdW-DF2 and optB88-vdW are close kin, so their agreement shows little. Gases are ideal, with their translation, rigid rotation, symmetry number and spin. Calculated vibrations are r²SCAN+rVV10's harmonic ones, of the whole molecule and of the surface's light atoms that it engages. A small imaginary one counts as real, and any under 50 cm⁻¹ is raised to that. Estimated vibrations come from a rule of ours, which turns a gas's rigid motions into soft vibrations and is fitted to calculated ones, so their prefactors are only typical ones. On 919 calculated states, most of them outside that fit, it misses the free energy's thermal part by 12% on average (about 13-fold in a rate at 280 °C), and by far more with bulky ligands, so it's shifted to match a like calculated state where there is one. Every site is taken to cover 0.2 nm², to match the calculated one, to ignore its neighbours and to trap each molecule that strikes it while it's empty. Desorption follows from that by detailed balance. “At once” marks a constant over kT/h, about 10¹³ s⁻¹, where this theory fails and no spread is given. A reaction's rate is how fast an unreacted site is converted for good, if that were its only reaction. A product can fall back until its by-product leaves, or until a further step uses it up, which is assumed to take a second. Only the time that a site spends unreacted is counted, so a rate can exceed that step's. A reaction with no barrier, whose product lies below the bound molecule, is taken straight from the gas, with no wait as that molecule, so its rate is an upper limit. An H atom that splits off an arriving molecule on a metal is assumed not to return. The rate includes the wait for a molecule, so it can't exceed the collisions, and methods that all reach that limit may still differ on the barrier. Tunnelling, other conformers and a weakly bound molecule's free gliding are left out, so the spread isn't the whole error. These are single steps on an ideal face, and not rates of growth.", "celsius": [150, 250, 350], "pressures_Pa": {"precursor": 10}}, "surfaces": {"Cu(111)": {"is": "bare Cu(111)", "work_function_eV": {"r²SCAN+rVV10": 4.93}}, "HfO₂": {"is": "amorphous HfO₂ with 6.7 OH per nm²", "note": "This is one patch of 1.2 nm² of one glass, whose sites differ from each other and from other patches'.", "slab's_band_edges_from_the_vacuum_eV": {"r²SCAN+rVV10": {"highest_filled": -5.69, "lowest_empty": -1.4}, "HSE06-D3(BJ)": {"highest_filled": -6.39, "lowest_empty": -1.07}}}}, "precursor_on_the_clean_surfaces": {"Cu(111)": {"cell": "0.88 nm², 64 atoms before the gas, 4×4 k-points and 510 eV", "doubts": ["Some of these results are doubtful; see the notes after them."], "whole_molecule": {"held_by": "no bond or hydrogen bond, going by distances", "shortest_distances_Å": {"its H to the face's Cu": 2.33}, "bader_charge_of_the_bound_molecule_e": 0.0, "binding_energy_eV": {"r²SCAN+rVV10": -1.32, "rev-vdW-DF2": -1.03, "optB88-vdW": -1.34, "spread": "0.31 eV (23%)"}, "vibrations": "calculated", "desorption": {"log10_prefactor_per_second_at_250_C": 18.3, "log10_rate_constant_per_second": {"r²SCAN+rVV10": [2.8, 5.8, 7.8], "rev-vdW-DF2": [6.3, 8.6, 10.1], "optB88-vdW": [2.6, 5.6, 7.6], "spread": [3.7, 3.0, 2.5]}}}, "fastest_reaction_by_r²SCAN+rVV10_at_250_C": {"equation": "Ta(NMe₂)₅ → C₁₀H₂₉N₅Ta* + H*, by C–H scission", "doubts": ["Some of these results are doubtful; see the notes after them."], "sort": "scission of one of its C–H bonds", "lengths_at_its_top_Å": {"C–H, parting": 1.8}, "bader_charge_of_the_gas's_atoms_at_its_end_e": -0.24, "barrier_eV": {"r²SCAN+rVV10": 0.67, "rev-vdW-DF2": 0.69, "optB88-vdW": 0.75, "spread": "0.08 eV (12%)"}, "top_eV": {"r²SCAN+rVV10": -0.65, "rev-vdW-DF2": -0.34, "optB88-vdW": -0.59, "spread": "0.31 eV (48%)"}, "reaction_energy_eV": {"r²SCAN+rVV10": -0.87, "rev-vdW-DF2": -0.47, "optB88-vdW": -0.72, "spread": "0.40 eV (46%)"}, "vibrations": "calculated", "log10_prefactor_per_second_at_250_C": 12.7, "notes_on_the_results": {"doubts": ["By r²SCAN+rVV10 at 250 °C its H could return within a second, so its rate holds only if that H is carried off.", "On its path the molecule comes near its periodic image, so the values include that contact."]}}, "log10_rate_of_the_fastest_reaction_per_site_per_second": {"r²SCAN+rVV10": [4.1, 4.0, 3.8], "rev-vdW-DF2": [3.2, 2.3, 1.7], "optB88-vdW": [4.0, 4.0, 3.5], "spread": [0.9, 1.7, 2.1]}, "other_reactions": [{"equation": "Ta(NMe₂)₅ → Ta(NMe₂)₄* + NMe₂*", "doubts": ["Some of these results are doubtful; see the notes after them."], "r²SCAN+rVV10": {"top_eV": -0.1, "reaction_energy_eV": -0.8}, "notes_on_the_results": {"doubts": ["At 250 °C its product mostly falls back.", "On its path the molecule comes near its periodic image, so the values include that contact."]}}], "notes_on_the_results": {"doubts": ["The bound molecule comes within 2.6 Å of its periodic image, so its energy includes that contact."]}}}, "comparison": {"about": "These are calculated steps on ideal slabs, and no forecast of whether or where a film grows, even where the methods agree. A rule that we built on such steps called 22 of 50 published cases of selective deposition rightly (44%), where always saying “no selectivity” gets 25. What follows comes from the same states as the rates above. The precursor's uptake is how often an empty site gains it for at least a second. Where the bound molecule stays that long, every collision is assumed to count, less any that a calculated saddle before that state turns back. Otherwise it's the collisions times the chance of its likeliest reaction that leaves its central atom there. It has a range where a product can fall back or carry that atom off, or where the whole molecule, if it ignored its neighbours, would fill most sites but leaves within a second, as the further step that uses that state up takes a second or no time. Where r²SCAN+rVV10 has a by-product leave within that second, its calculated exit is the further step, and gives no range.", "log10_of_the_precursor's_uptake_on_Cu(111)_over_that_on_HfO₂": {"r²SCAN+rVV10": [0.0, 0.0, -0.2], "rev-vdW-DF2": [-0.9, -1.8, -2.2], "optB88-vdW": [0.0, -0.1, -0.5], "spread": [0.9, 1.8, 2.0]}, "at_250_C": "By r²SCAN+rVV10, on Cu(111) the precursor is taken up by reacting (Ta(NMe₂)₅ → C₁₀H₂₉N₅Ta* + H*, by C–H scission), at about 10^4 s⁻¹. On Cu(111) that holds only if the H that it loses doesn't return, which is unlikely unless it reacts further, as the step is uphill in free energy even with that H gone as H₂. On HfO₂ the precursor is taken up by reacting (O–H* + Ta(NMe₂)₅ → O–Ta(NMe₂)₄* + HNMe₂), at about 10^4 s⁻¹. On HfO₂ DFT didn't search for a barrier on the way to that path's start, so the rate may be too high. Its calculated uptake is within tenfold on the two by r²SCAN+rVV10 and optB88-vdW, but at least tenfold faster on HfO₂ by rev-vdW-DF2. It's over 1 s⁻¹ on both by all 3 methods."}, "run_times": {"about": "Measured hours of all the calculations that this pair draws on, most of which other records share. A card is a GPU.", "programs": ["dft", "dft", "PET-MAD-S 1.6.0", "dft-python", "simple-dftd3 1.7"], "r²SCAN+rVV10": {"core_hours": 989.28}, "rev-vdW-DF2": {"core_hours": 35.17}, "optB88-vdW": {"core_hours": 35.9}, "HSE06-D3(BJ)": {"core_hours": 34.91, "card_hours": 0.01}, "ωB97M-V": {"core_hours": 110.27, "card_hours": 0.01}, "searches, and other runs": {"core_hours": 297.63, "card_hours": 0.12}}}